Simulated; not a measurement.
{"what": "the W 4f XPS line, atom by atom", "series": ["the W 4f line in this stack, by the atom's bonds and depth, with typical atoms of the commonest and the most unlike bondings", "the W 4f line of W in each bonding at an interface, from that of the W electrode there, by the stack"], "stack": "amorphous Al₂O₃ between W(110) electrodes with 6.2 more O per nm²", "model": "The clean cell has 259 atoms and an area of 114 Å², with sides of 10.4 and 11.0 Å. It repeats the electrode and the oxide with no vacuum, so it's a shorted capacitor with two interfaces, whose outer planes of metal are 19.1 Å apart. The electrode is 5 atomic planes of bcc W(110). It has r²SCAN's lattice. The oxide has 7 O atoms beyond its formula for each interface. So thin a glass lies partly in layers along the electrodes. The learned potential PET-MAD melted the oxide and cooled it over 19 ps to its bulk's density, with springs that kept the electrode whole and the layers from mixing. r²SCAN took the lowest of 3 such stacks, tried 14 local disturbances on it (none of the last round lowered it by over 0.06 eV), and relaxed its atoms and period. It is one model, and a real interface has many structures. A barrier comes from a straight line through the oxide's inner potentials, extended towards the metal, though in a glass they can bend. ", "method": "XPS binding energies by ΔSCF in VASP 6.6.1, with plane waves to 420 eV and PAW potentials, in the meta-GGA r²SCAN, the meta-GGA LAK and the GGA PBEsol, each self-consistent. A binding energy is the total energy with one core electron taken from one atom, less the ground state's, with the atoms held. The valence electrons relax about the hole. The hole is spherical and has no spin, and the other core electrons are frozen, so there are no multiplets, spin–orbit splittings, satellites or widths. The structures were relaxed beforehand in our DFT code's r²SCAN. The runs have the one k-point (¼, ¼, 0), 0.2 eV of Gaussian smearing and no spin. The electron goes to the Fermi level, so the cell stays neutral. The hole's periodic images are removed by this study's own model of a Gaussian charge between grounded plates, with the oxide's calculated optical permittivity. The metal's electrons screen the hole, partly on its own atom, whose gain is counted in the bands within about 1 eV of the Fermi level. Holes are made only in the metal and within about 5.5 Å of it, since in so small a cell a further one and its images can pull the oxide's conduction band down to the Fermi level. The PAW files are Al_GW, O and W_sv_GW. Where mixing didn't settle, a run went on by direct minimisation, and any error from FEXCP is that first try's.", "known_errors": "Against measurements, this study's HSE06 values (r²SCAN's at metals) were off on average by 0.32 eV (28.4%) in 55 shifts of atoms at interfaces or defects (with the right sign in 50 of the 51 of 0.3 eV or more), 0.33 eV (12.1%) in 16 shifts between layers (with the right sign in 16 of the 16 of 0.3 eV or more) and 0.42 eV (42% of a typical shift of 1 eV) in 38 lines counted from another element's or from a metal's Fermi level. Our marks are 25% with nine right signs in ten for each of the first two groups, and 0.5 eV for the third. By those, the first misses. Without GeO₂'s values, whose miss led us to change Ge's PAW file, the first group was 0.29 eV (26.6%) off, and the first misses. 49 more measured values have no calculated one. A measured peak's assignment to a bonding is itself often inferred, and some were measured on another shell, as Ga's and Ge's 3d. Of the shifts in the first two groups, W's 3 were 0.08 eV (22%) off, too small. As a test of the frozen core, HSE06's shifts between gas molecules were set against all-electron ΔSCF in PySCF: W 4f was, in one shift, 0.20 eV (5%) too large. The oxide's binding energies include this model's interface dipole, and are probably too high: against 18 measurements, such stacks' barriers for electrons in our DFT code's HSE06 were 0.8 eV off on average (25%) with oxidised interfaces and 1.3 eV (42%) with stoichiometric ones, mostly too low. In r²SCAN, in two stacks on Ru, a 4 × 4 mesh of k-points lowered the metal's line by 0.12 to 0.13 eV, which can be most of a metal atom's shift, and six of the oxide's by up to 0.06 eV (6% of a shift of 1 eV). In four stacks, twice the area moved eight of the oxide's lines by −0.07 to +0.12 eV. It raised most those whose hole draws part of an electron into the oxide, as happens where the barrier is low. ", "conventions": "A shift is positive where the binding energy is higher, and counts from a layer's mean line in the clean stack: W 4f from that of the electrode. A mean line is that of the layer's regular inner atoms, with their mean initial state and the mean screening of up to three of them. In the oxide they are those 3 to 5.5 Å from the metal, which screens them more than it would a thick film, and so unevenly that this zero is uncertain by a few tenths of an eV. A shift's initial-state part is that of the core's Kohn–Sham level in the ground state, and its final-state part is the rest, which comes from how the hole is screened. Each binding energy is calculated as a difference from the same line in a gas, and put on an absolute scale by the measured W 4f₇/₂ at 37.92 eV in W(CO)₆ (as given in Chen, Lawrence Berkeley Laboratory preprint LBL-11443, 1980). A shift uses no measured value. Bader charges are our DFT code's, in r²SCAN, without the hole. Atoms keep their numbers in the clean stack. A depth counts from the plane that divides two layers, which an interface's own atoms can lie on either side of.", "mean_lines": [{"line": "W 4f", "layer": "electrode", "inner_atoms": 16, "of_which_a_hole_counts_in_the_mean": 1, "shift_eV": "the zero", "W 4f₇/₂ binding energy from the Fermi level, eV": {"r²SCAN": 31.12, "LAK": 31.19, "PBEsol": 31.16}, "standard_deviation_of_their_initial_state_shifts_in_PBEsol_eV": 0.02}], "atoms_with_a_hole": [{"atom": "W35", "place": "4.4 Å into the electrode from the electrode's outer plane at interface 1", "bonds_angstrom": {"W31": 2.712, "W54": 2.732, "W63": 2.751, "W46": 2.754, "W48": 2.757, "W38": 2.757, "W34": 2.758, "W22": 2.763, "W64": 3.145, "W21": 3.148, "W45": 3.166, "W39": 3.166, "W53": 3.169, "W32": 3.197}, "bader_charge": 0.02, "W 4f shift, eV": {"r²SCAN": 0.0, "LAK": 0.01, "PBEsol": 0.0}, "parts_of_PBEsol's_shift_eV": {"initial_state": 0.0, "final_state": 0.0}, "W 4f₇/₂ binding energy from the Fermi level, eV": {"r²SCAN": 31.12, "LAK": 31.2, "PBEsol": 31.16}}, {"atom": "W73", "place": "in the electrode's outer plane at interface 1", "bonds_angstrom": {"O225": 2.268, "W56": 2.603, "W72": 2.615, "W77": 2.632, "W61": 2.713, "Al219": 2.729, "W74": 2.947, "W60": 3.036, "W57": 3.11, "W78": 3.396}, "bader_charge": -0.04, "W 4f shift, eV": {"r²SCAN": -0.19, "LAK": -0.22, "PBEsol": -0.17}, "parts_of_PBEsol's_shift_eV": {"initial_state": -0.09, "final_state": -0.08}, "W 4f₇/₂ binding energy from the Fermi level, eV": {"r²SCAN": 30.92, "LAK": 30.97, "PBEsol": 30.99}}, {"atom": "W67", "place": "in the electrode's outer plane at interface 1", "bonds_angstrom": {"O101": 2.039, "O86": 2.097, "O252": 2.138, "W54": 2.645, "W70": 2.683, "W63": 2.724, "W53": 3.114, "W64": 3.119}, "bader_charge": 0.86, "W 4f shift, eV": {"r²SCAN": 0.58, "LAK": 0.58, "PBEsol": 0.54}, "parts_of_PBEsol's_shift_eV": {"initial_state": 0.64, "final_state": -0.1}, "W 4f₇/₂ binding energy from the Fermi level, eV": {"r²SCAN": 31.69, "LAK": 31.78, "PBEsol": 31.69}}, {"atom": "W70", "place": "in the electrode's outer plane at interface 1", "bonds_angstrom": {"O252": 2.15, "O220": 2.18, "W58": 2.629, "W53": 2.664, "W69": 2.68, "W67": 2.683, "W74": 2.872, "W57": 3.093, "W54": 3.128, "W66": 3.133, "W75": 3.14}, "bader_charge": 0.56, "W 4f shift, eV": {"r²SCAN": 0.11, "LAK": 0.1, "PBEsol": 0.13}, "parts_of_PBEsol's_shift_eV": {"initial_state": 0.21, "final_state": -0.08}, "W 4f₇/₂ binding energy from the Fermi level, eV": {"r²SCAN": 31.23, "LAK": 31.29, "PBEsol": 31.29}}, {"atom": "W77", "place": "in the electrode's outer plane at interface 1", "bonds_angstrom": {"O248": 2.144, "O86": 2.41, "Al219": 2.619, "W73": 2.632, "W60": 2.717, "W63": 2.75, "W78": 2.819, "W61": 3.081, "W72": 3.176, "W50": 3.184}, "bader_charge": -0.03, "W 4f shift, eV": {"r²SCAN": 0.12, "LAK": 0.11, "PBEsol": 0.12}, "parts_of_PBEsol's_shift_eV": {"initial_state": 0.24, "final_state": -0.12}, "W 4f₇/₂ binding energy from the Fermi level, eV": {"r²SCAN": 31.23, "LAK": 31.3, "PBEsol": 31.28}}, {"atom": "W69", "place": "in the electrode's outer plane at interface 1", "bonds_angstrom": {"O225": 2.02, "O220": 2.202, "W66": 2.613, "W57": 2.665, "W70": 2.68, "W52": 2.774, "W53": 3.101, "W56": 3.235, "W65": 3.275}, "bader_charge": 0.57, "W 4f shift, eV": {"r²SCAN": 0.37, "LAK": 0.36, "PBEsol": 0.34}, "parts_of_PBEsol's_shift_eV": {"initial_state": 0.41, "final_state": -0.07}, "W 4f₇/₂ binding energy from the Fermi level, eV": {"r²SCAN": 31.48, "LAK": 31.56, "PBEsol": 31.5}}, {"atom": "W65", "place": "in the electrode's outer plane at interface 1", "bonds_angstrom": {"O181": 1.971, "O247": 2.357, "W68": 2.715, "W49": 2.77, "W71": 2.776, "W76": 2.778, "W52": 2.829, "W50": 3.113, "W51": 3.267, "W69": 3.275}, "bader_charge": 0.66, "W 4f shift, eV": {"r²SCAN": 0.46, "LAK": 0.45, "PBEsol": 0.42}, "parts_of_PBEsol's_shift_eV": {"initial_state": 0.58, "final_state": -0.16}, "W 4f₇/₂ binding energy from the Fermi level, eV": {"r²SCAN": 31.57, "LAK": 31.64, "PBEsol": 31.58}}, {"atom": "W74", "place": "in the electrode's outer plane at interface 1", "bonds_angstrom": {"O246": 2.049, "O208": 2.251, "O220": 2.385, "W78": 2.634, "W62": 2.811, "W70": 2.872, "W57": 2.93, "W73": 2.947, "W79": 3.171, "W61": 3.247, "W58": 3.294}, "bader_charge": 0.7, "W 4f shift, eV": {"r²SCAN": 0.55, "LAK": 0.54, "PBEsol": 0.53}, "parts_of_PBEsol's_shift_eV": {"initial_state": 0.67, "final_state": -0.14}, "W 4f₇/₂ binding energy from the Fermi level, eV": {"r²SCAN": 31.66, "LAK": 31.73, "PBEsol": 31.69}}, {"atom": "W12", "place": "in the electrode's outer plane at interface 2", "bonds_angstrom": {"O256": 2.112, "W16": 2.634, "W8": 2.658, "W18": 2.754, "W27": 2.777, "W1": 2.846, "W13": 2.862, "W2": 3.13, "W17": 3.134, "W28": 3.163, "W15": 3.194}, "bader_charge": 0.23, "W 4f shift, eV": {"r²SCAN": 0.06, "LAK": 0.06, "PBEsol": 0.04}, "parts_of_PBEsol's_shift_eV": {"initial_state": 0.19, "final_state": -0.15}, "W 4f₇/₂ binding energy from the Fermi level, eV": {"r²SCAN": 31.17, "LAK": 31.25, "PBEsol": 31.19}}, {"atom": "W8", "place": "in the electrode's outer plane at interface 2", "bonds_angstrom": {"O232": 2.248, "O259": 2.333, "W15": 2.589, "W12": 2.658, "W23": 2.697, "W28": 2.731, "W27": 3.036, "W24": 3.262}, "bader_charge": 0.31, "W 4f shift, eV": {"r²SCAN": 0.15, "LAK": 0.12, "PBEsol": 0.15}, "parts_of_PBEsol's_shift_eV": {"initial_state": 0.34, "final_state": -0.19}, "W 4f₇/₂ binding energy from the Fermi level, eV": {"r²SCAN": 31.26, "LAK": 31.31, "PBEsol": 31.31}}, {"atom": "W14", "place": "in the electrode's outer plane at interface 2", "bonds_angstrom": {"O129": 2.141, "W10": 2.631, "W32": 2.633, "W13": 2.634, "W29": 2.707, "W15": 2.766, "W9": 3.083, "W30": 3.088, "W31": 3.116}, "bader_charge": 0.26, "W 4f shift, eV": {"r²SCAN": 0.04, "LAK": 0.01, "PBEsol": 0.03}, "parts_of_PBEsol's_shift_eV": {"initial_state": 0.15, "final_state": -0.12}, "W 4f₇/₂ binding energy from the Fermi level, eV": {"r²SCAN": 31.16, "LAK": 31.2, "PBEsol": 31.19}}, {"atom": "W2", "place": "in the electrode's outer plane at interface 2", "bonds_angstrom": {"O206": 2.083, "W1": 2.578, "W18": 2.623, "W5": 2.667, "W21": 2.689, "W3": 2.8, "W20": 3.019, "W12": 3.13, "W6": 3.17, "W31": 3.213}, "bader_charge": 0.12, "W 4f shift, eV": {"r²SCAN": -0.2, "LAK": -0.22, "PBEsol": -0.19}, "parts_of_PBEsol's_shift_eV": {"initial_state": -0.13, "final_state": -0.06}, "W 4f₇/₂ binding energy from the Fermi level, eV": {"r²SCAN": 30.91, "LAK": 30.97, "PBEsol": 30.97}}], "agreement_of_the_functionals_on_those_shifts": {"margin": 0.1, "all methods": {"on_each_atom's_sign": {"agree": 8, "disagree": 0, "too_close_to_tell": 4}, "on_each_pair's_order": {"agree": 49, "disagree": 0, "too_close_to_tell": 17}}, "LAK against r²SCAN": {"on_each_atom's_sign": {"agree": 8, "disagree": 0, "too_close_to_tell": 4}, "on_each_pair's_order": {"agree": 49, "disagree": 0, "too_close_to_tell": 17}, "mean_difference": -0.0125, "mean_absolute_difference_as_percent_of_the_mean_size": 6.0, "mean_absolute_difference_in_changes_between_atoms_as_percent_of_their_mean_size": 4.8}, "PBEsol against r²SCAN": {"on_each_atom's_sign": {"agree": 9, "disagree": 0, "too_close_to_tell": 3}, "on_each_pair's_order": {"agree": 51, "disagree": 0, "too_close_to_tell": 15}, "mean_difference": -0.00917, "mean_absolute_difference_as_percent_of_the_mean_size": 7.4, "mean_absolute_difference_in_changes_between_atoms_as_percent_of_their_mean_size": 8.1}}, "PBEsol's initial-state shifts of all the W atoms, with no hole": [{"layer": "electrode", "bonded_to": "seven W, two O and one Al", "atoms": 1, "mean_eV": 0.24}, {"layer": "electrode", "bonded_to": "eight W, one Al and one O", "atoms": 1, "mean_eV": -0.09}, {"layer": "electrode", "bonded_to": "five W and three O", "atoms": 2, "mean_eV": 0.65, "range_eV": [0.64, 0.66]}, {"layer": "electrode", "bonded_to": "six W and three O", "atoms": 2, "mean_eV": 0.7, "range_eV": [0.65, 0.76]}, {"layer": "electrode", "bonded_to": "seven W and three O", "atoms": 1, "mean_eV": 0.63}, {"layer": "electrode", "bonded_to": "eight W and three O", "atoms": 1, "mean_eV": 0.67}, {"layer": "electrode", "bonded_to": "six W and two O", "atoms": 6, "mean_eV": 0.35, "range_eV": [0.3, 0.42]}, {"layer": "electrode", "bonded_to": "seven W and two O", "atoms": 5, "mean_eV": 0.35, "range_eV": [0.27, 0.41]}, {"layer": "electrode", "bonded_to": "eight W and two O", "atoms": 6, "mean_eV": 0.46, "range_eV": [0.2, 0.58]}, {"layer": "electrode", "bonded_to": "nine W and two O", "atoms": 1, "mean_eV": 0.21}, {"layer": "electrode", "bonded_to": "eight W and one O", "atoms": 1, "mean_eV": 0.15}, {"layer": "electrode", "bonded_to": "nine W and one O", "atoms": 4, "mean_eV": -0.01, "range_eV": [-0.13, 0.14]}, {"layer": "electrode", "bonded_to": "ten W and one O", "atoms": 1, "mean_eV": 0.19}, {"layer": "electrode", "bonded_to": "14 W", "atoms": 48, "mean_eV": 0.0, "range_eV": [-0.09, 0.08]}], "median minutes for one hole on 32 CPUs, with each functional starting from the last one's orbitals": {"PBEsol": 9.6, "r²SCAN": 20.3, "LAK": 13.8}, "run_times": ["single points of the ground state in VASP, in PBEsol, then r²SCAN, then LAK (259 atoms): 1,921 s on 32 vCPUs (AMD EPYC).", "single points with a core hole in VASP, in PBEsol, then r²SCAN, then LAK, 12 runs (259 atoms): 1,809 to 4,131 s each on 32 vCPUs (AMD EPYC, Intel Xeon)."]}